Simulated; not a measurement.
{"formula": "In2AlSb3", "space_group": "I-4m2", "property": "point defect", "of": {"defect": "O on Sb's site", "site": ["Sb", "4f", 0, 0.5, 0.5762]}, "method": {"name": "r²SCAN+rVV10 supercell at one k-point, searched from several starting structures in PBEsol, corrected for its size, and set against HSE06's band edges", "program": "VASP 6.6.1, with our DFT code for the band edges and the permittivity, and pydefect 0.10.1 for the correction", "known_error": "Twenty donors' levels were 0.15 eV from measured ones on average, but the seven deeper than 0.1 eV were 0.4 off and the worst 1.4; formation energies were 0.5 eV off for Schottky and Frenkel pairs, nearly all in halides, and a like calculation of neutral oxygen vacancies was 0.8 eV off."}, "notes": ["Charges from +1 to −3 were calculated, in a supercell of 54 atoms whose images lie 13.6 Å apart. There, at one mean-value k-point, away from Γ, VASP relaxed 19 defect structures with PBEsol, and then, with r²SCAN+rVV10, the best at each charge that the defect held. A relaxation stops, often at its first step in the second functional, once it is predicted to gain under 4 meV more in the first or 8 meV in the second, and that gain is counted. One that runs out of steps may have up to 50 meV left. The size correction (after Kumagai and Oba) uses a static permittivity of 14.4 to 14.7 by axis. Of two sites it is on the one that is lowest at a charge of +1, by 1.46 eV in PBEsol. Its other charges were started only there, and on another site its levels may differ.", "O₂ is taken as no richer than at 1000 K and 1 bar, and all else is at 0 K.", "Only the nearest neighbours are listed, so longer bonds may be left out.", "The remaining notes are on the crystal's structure and ground state.", "Without spin–orbit coupling, a narrow gap in r²SCAN+rVV10 of a compound of Sb, Te, Hg or Tl can be too wide as well as too narrow.", "With spin–orbit coupling a gap in r²SCAN+rVV10 is usually too narrow, so it needn't be nearer the real one than the gap without."], "structure": {"cell": {"a": 4.519, "c": 19.214}, "sites": [["In", "4e", 0, 0, 0.3365], ["Al", "2a", 0, 0, 0], ["Sb", "2c", 0, 0.5, 0.25], ["Sb", "4f", 0, 0.5, 0.5762]], "relaxed_in": "r²SCAN+rVV10", "starting_structure": "a calculated one, made by putting other elements into a structure from the Materials Project or the Crystallography Open Database and relaxing it with the learned potential PET-OMat"}, "values": {"host_band_gap_eV": 0.94, "stable_charges": [1, -1], "transition_levels": [{"charges": "+1/-1", "above_valence_band_eV": 0.27, "below_conduction_band_eV": 0.67}], "formation_energy_with_fermi_level_at_valence_band_top_eV": {"+1": 3.04, "0": 3.51, "-1": 3.58, "-2": 4.71, "-3": 5.6}, "formation_energy_with_fermi_level_in_mid_gap_eV": 3.11, "growth_for_these_energies": {"favours_the_defect": "most", "chemical_potentials_from_elements_at_0_K_eV": {"O": -5.56, "Sb": -0.4}, "in_equilibrium_with": ["the phases into which the crystal would decompose, in its place", "elemental In", "solid InSb from the Materials Project", "solid Al₂O₃ from the Materials Project"]}, "capture_of_a_carrier": {"charge_before": 0, "captures": "hole", "zero_phonon_line_eV": 0.47, "relaxation_energy_eV": 0.38, "mean_phonon_energy_meV": 14, "huang_rhys_factor": 27.5, "classical_barrier_to_nonradiative_capture_eV": 0.01, "emission_peak_if_radiative_eV": null, "emission_width_at_300_K_eV": null}}, "ground_state": {"method": "r²SCAN+rVV10", "program": "our DFT code", "energy_above_hull_meV_per_atom": 8, "magnetic_order": "none"}, "notes_on_the_results": {"notes": ["Aligned by the mean electrostatic potential, HSE06's valence-band top lies 0.15 eV below r²SCAN+rVV10's, and its conduction-band bottom 0.10 eV above r²SCAN+rVV10's, whose gap is 0.69 eV with the supercell's settings. These values leave out spin–orbit coupling, which narrows the ground state's gap by 0.21 eV. Unless it is said below, a deep level stays put while those edges move, so its depth changes by that edge's shift.", "The level (+1/−1) takes more than one electron at once (negative U), and there the charge 0 lies 0.20 eV higher.", "At a charge of +1, it has 2 Al at 1.75 Å, where Sb had 2 Al at 2.69 Å and 2 In at 2.81 Å (of which 2 In are now 4.00 to 4.05 Å away), and lies 0.9 Å off the site. At a charge of −1, it has 2 Al at 1.75 Å, where Sb had 2 Al at 2.69 Å and 2 In at 2.81 Å (of which 2 In are now 3.29 to 3.36 Å away), and lies 1.2 Å off the site, and 2 In atoms have moved 0.7 Å towards the defect's site.", "At a charge of −3 it or the atoms near it can rearrange, but the best such structure that was found misses being stable by 0.14 eV where it comes nearest: it has 2 Al at 1.73 Å, where Sb had 2 Al at 2.69 Å and 2 In at 2.81 Å (of which 2 In are now 3.19 to 3.26 Å away), and lies 1.5 Å off the site, and one In atom has moved 1.3 Å towards the defect's site.", "These energies put the crystal 8 meV per atom above its competing phases of other formulas, which is within the functional's error, so it is taken as level with them, which narrows the chemical potentials' range or fixes them.", "At a charge of 0 the defect can capture a hole from the valence-band top, which frees 0.47 eV. The atoms then move, by 7.7 amu^½ Å in mass-weighted distance, and give 0.38 eV to phonons, so the emission peaks at 0.09 eV. Of that relaxation, 0.03 eV is the correction for the cell's size, mostly for the ions' polarisation beyond it. The motion and its forces are only those within the cell. By the forces that set off that motion, the phonons' mean energy is 14 meV, and so the Huang–Rhys factor is 27. That makes the band 0.17 eV wide at half its height in the cold, and 0.33 eV at 300 K. The two states' parabolas cross 0.01 eV up, which is the classical barrier to capture without light. Any error in HSE06's gap passes into these energies. This capture is at the level (+1/0), 0.47 eV above the valence-band top and 0.47 eV below the conduction-band bottom. That isn't among the levels above, since the state at a charge of 0 misses being stable by 0.20 eV where it comes nearest. In that state, with one unpaired electron and 47% of the atoms' spin on two In, it has 2 Al at 1.75 Å, where Sb had 2 Al at 2.69 Å and 2 In at 2.81 Å (of which 2 In are now 3.48 to 3.64 Å away), and lies 0.9 Å off the site. Stiff modes rule the phonons' mean energy, so the Huang–Rhys factor is a lower bound. By these energies so much of what the capture frees goes to phonons that it would hardly give light, so its peak and width are only for information. In our tests in GaN, this method's emission peaks were 0.15 to 0.9 eV too low."]}, "run_times": {"this_property": ["Our DFT code, r²SCAN single point, 2 runs (6 atoms): 7 s (75 k-points) and 12 s (243 k-points) on 4 vCPUs (AMD EPYC).", "Our DFT code, r²SCAN single point with band energies, 3 runs (6 atoms, 147 k-points): from 7 s (bands at 4 k-points) to 18 s (bands at 65 k-points) on 4 vCPUs (AMD EPYC), summing to 33 s.", "Our DFT code, HSE06 single point (6 atoms, 72 k-points): 26 s on 16 vCPUs (AMD EPYC).", "Our DFT code, r²SCAN DFPT Γ-point phonons, permittivity and Born charges with their ground state (6 atoms, 243 k-points, further k-points of its own for the field's response): 49 s on 16 vCPUs (AMD EPYC).", "pydefect, finite-size charge corrections, 22 runs: 2 to 3 s each on 4 vCPUs, summing to 45 s.", "Its runs, timed or not, include those on the perfect crystal, and any on an element, but not those behind its hull of competing phases."]}}